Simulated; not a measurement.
{"formula": "KMoF4", "space_group": "P-1", "property": "relaxed structure and formation energy", "method": {"name": "r²SCAN+U (U = 2.7 eV on Mo)", "program": "dft", "known_error": "On oxides and halides with a U in our tests, it missed measured formation enthalpies by 0.03 eV per atom and volumes by 1% on average. Its competing phases and elements may have used any of our builds. Put on one zero, their energies agreed within 0.13 meV per atom in nine of ten, but about one magnetic run in fifty ended in another state."}, "notes": ["The hull is built from a list of measured and predicted phases of these elements, in the same method. Most of those were relaxed by a learned potential and then loosely by DFT, which in a few left the potential's cell as it was.", "The energies of the metals with a U, and of O₂, F₂ and Cl₂, each have a shift that is fitted to measured formation enthalpies.", "In our tests on fluorides of Cr and Co, the method favoured the metal's higher valence by about 0.2 eV per metal atom, which bears on the energy above the hull.", "A label such as Mo1 counts that element's sites, in the structure's order.", "The formation energy is relative to bcc K, Mo's fitted energy and F₂'s fitted energy.", "Its gap is called direct or indirect in the zone of the magnetic cell, which is twice as large as the crystal's primitive cell and folds its bands.", "The gap in r²SCAN+U may be too narrow, but a U on Mo or W can also open a gap in a crystal that is really a metal.", "r²SCAN+U can choose the wrong magnetic order, or give one to a crystal that really has none."], "structure": {"cell": {"a": 5.167, "b": 5.759, "c": 7.118, "alpha": 73.95, "beta": 73.97, "gamma": 89.83}, "sites": [["K", "2i", 0.2215, 0.7118, 0.56], ["Mo", "1a", 0, 0, 0], ["Mo", "1e", 0.5, 0.5, 0], ["F", "2i", 0.0031, 0.061, 0.706], ["F", "2i", 0.1923, 0.3459, 0.9238], ["F", "2i", 0.3029, 0.4482, 0.3004], ["F", "2i", 0.3598, 0.8407, 0.907]], "relaxed_in": "r²SCAN+U (U = 2.7 eV on Mo)", "before_relaxation": {"source": "a calculated one from the Alexandria database", "space_group": "P-1", "cell": {"a": 5.365, "b": 5.899, "c": 7.227, "alpha": 74.78, "beta": 74.25, "gamma": 89.68}, "sites": [["K", "2i", 0.2069, 0.7089, 0.5624], ["Mo", "1a", 0, 0, 0], ["Mo", "1e", 0.5, 0.5, 0], ["F", "2i", 0.0014, 0.0604, 0.7059], ["F", "2i", 0.2001, 0.3363, 0.9282], ["F", "2i", 0.3064, 0.4502, 0.2997], ["F", "2i", 0.3464, 0.8305, 0.9109]]}}, "values": {"formation_energy_eV_per_atom": -2.906, "energy_above_hull_meV_per_atom": 15, "band_gap_eV": 3.78, "gap_is_direct": false, "least_direct_gap_eV": 3.8, "density_g_per_cm3": 3.59, "volume_Å3_per_atom": 16.25, "magnetic_order": "antiferromagnetic", "kind_of_order_is_decided_in_this_method": true, "net_moment_μB_per_formula_unit": 0.0, "dimensions_of_bonding": 3, "is_polar": false, "nearest_neighbours_Å": {"Mo–F": 2.02, "K–F": 2.55}, "neighbours": {"K": "7 F at 2.55 to 3.03 Å [3 more F at 3.63 to 3.70 Å]", "Mo1 and Mo2": "6 F at 2.02 to 2.09 Å [MoF₆ octahedron, angles 83 to 97°]", "F1": "1 Mo at 2.02 Å and 2 K at 2.55 and 2.62 Å", "F2 and F4": "2 Mo at 2.09 Å (135 to 136° apart) and 1 K at 2.82 to 3.03 Å", "F3": "1 Mo at 2.04 Å and 3 K (1 at 2.65, 1 at 2.68 and 1 at 2.95 Å)"}, "shortest_distances_of_other_pairs_Å": {"K–Mo": 3.71, "K–K": 3.77, "Mo–Mo": 3.86}, "lowest_mixture_of_other_formulas": [{"formula": "K2MoF5", "space_group": "Immm", "share_of_atoms": 0.667, "formation_energy_eV_per_atom": -2.97, "structure_is_from": "Alexandria"}, {"formula": "MoF3", "space_group": "R-3c", "share_of_atoms": 0.333, "formation_energy_eV_per_atom": -2.795, "structure_is_from": "the Materials Project"}], "energy_above_that_mixture_meV_per_atom": 5}, "notes_on_the_results": {"notes": ["DFT reaches this structure both by itself and after a learned potential has taken the relaxation's first steps. No distortion of lower symmetry was looked for, except any that an order of spins or orbitals brings, so the crystal may be unstable against one.", "The lowest orders that were compared lie within 1 meV per magnetic atom of each other, so in this method the crystal would order only below about 10 K, if at all, unless other pairs of spins couple more strongly.", "Through its 6 F, each Mo shares corners with 4 Mo (Mo–F–Mo 135 to 136°). That count leaves out K.", "The crystal lies 15 meV per atom above another structure of this formula, one from our own calculations in space group Cmcm. That structure has a formation energy of −2.921 eV per atom and 17.1 Å³ per atom, and is listed with 12 atoms in its primitive cell. On its own mesh of k-points, that structure's gap is 4.0 eV in r²SCAN+U (a full calculation may find another magnetic order, and a gap that differs by about 1 eV).", "Occupations of the d shells' natural orbitals, out of 1 for each spin, with U = 2.7 eV on Mo: Mo1, majority 0.98 × 3, 0.25, 0.20 and minority 0.22, 0.18, 0.10 × 2, 0.07; Mo2, majority 0.98 × 3, 0.24, 0.21 and minority 0.21, 0.18, 0.10, 0.09, 0.07."]}, "run_times": {"relaxation_and_ground_state": ["The learned potential PET-MAD, first guess at the structure, which DFT may not use (12 atoms): 13 s on 4 vCPUs (AMD EPYC).", "r²SCAN+U single point, 11 runs (12 atoms): from 16 s to 28 s (both of those: 36 k-points, spin-polarised, light settings) on 4 vCPUs (Intel Xeon), summing to 4.0 min.", "r²SCAN+U single point, 14 runs (spin-polarised): from 7 s (24 atoms, 20 k-points, light settings) to 42 s (24 atoms, 120 k-points) on 16 vCPUs, summing to 3.9 min.", "r²SCAN+U relaxation, 2 runs (12 atoms, spin-polarised): 20 s (36 k-points, 6 steps) and 30 s (48 k-points, 9 steps) on 16 vCPUs (Intel Xeon).", "r²SCAN+U single point with band energies, 2 runs (24 atoms, 120 k-points, spin-polarised): 24 s (bands at 68 k-points) and 71 s (bands at 125 k-points) on 16 vCPUs.", "Together these used 2.0 vCPU-hours."]}}